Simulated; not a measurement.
{"formula": "Ni3Pd4", "space_group": "C2/m", "property": "relaxed structure and formation energy", "method": {"name": "r²SCAN", "program": "dft", "known_error": "On magnetic metals in our tests, it missed measured formation enthalpies by 0.08 eV per atom and volumes by 2% on average. Its competing phases and elements may have used one too. Put on one zero, their energies agreed within 0.13 meV per atom in nine of ten, but about one magnetic run in fifty ended in another state."}, "notes": ["A learned potential took the relaxation's first steps, and DFT finished it. No distortion of lower symmetry was looked for, except any that an order of spins or orbitals brings, so the crystal may be unstable against one.", "The hull is built from a list of measured and predicted phases of these elements, in the same method. Most of those were relaxed by a learned potential and then loosely by DFT, which in a few left the potential's cell as it was.", "In our tests the cohesive energies of 22 transition metals missed by 0.4 eV per atom on average, and a compound carries its elements' errors in proportion.", "The states at the Fermi level are averaged over about 0.1 eV.", "A label such as Ni1 counts that element's sites, in the structure's order.", "The formation energy is relative to ferromagnetic fcc Ni and fcc Pd (ferromagnetic in r²SCAN, unlike the real metal; the moments lower it by about 10 meV per atom).", "Our list of phases has no other structure of this formula, so none was compared.", "r²SCAN can give a metal moments that are too large, or that the real one lacks, and can choose the wrong order."], "values": {"formation_energy_eV_per_atom": 0.032, "energy_above_hull_meV_per_atom": 50, "cohesive_energy_eV_per_atom": 4.3, "band_gap_eV": 0.0, "states_at_fermi_level_per_eV_per_atom": 1.01, "unenhanced_sommerfeld_coefficient_mJ_per_K2_per_mol_of_atoms": 2.37, "density_g_per_cm3": 10.73, "volume_Å3_per_atom": 13.3, "magnetic_order": "ferromagnetic", "kind_of_order_is_decided_in_this_method": true, "net_moment_μB_per_formula_unit": 3.92, "dimensions_of_bonding": 3, "is_polar": false, "nearest_neighbours_Å": {"Ni–Pd": 2.59}, "neighbours": {"Ni1": "10 Pd (4 at 2.65, 4 at 2.68 and 2 at 2.71 Å) and 2 Ni at 2.68 Å [cuboctahedron]", "Ni2": "8 Pd at 2.59 to 2.67 Å and 4 Ni (1 at 2.61, 1 at 2.68 and 2 at 2.70 Å) [cuboctahedron]", "Pd1": "6 Ni at 2.61 to 2.71 Å and 6 Pd at 2.65 to 2.74 Å [cuboctahedron]", "Pd2": "7 Ni at 2.59 to 2.68 Å and 5 Pd at 2.63 to 2.74 Å [cuboctahedron]"}, "lowest_mixture_of_other_formulas": [{"formula": "NiPd3", "space_group": "P4/mmm", "share_of_atoms": 0.762, "formation_energy_eV_per_atom": -0.023, "structure_is_by_analogy": true}, {"formula": "Ni", "share_of_atoms": 0.238}], "energy_above_that_mixture_meV_per_atom": 50}, "structure": {"cell": {"a": 8.464, "b": 3.728, "c": 5.945, "beta": 96.79}, "sites": [["Ni", "2a", 0, 0, 0], ["Ni", "4i", 0.1398, 0, 0.429], ["Pd", "4i", 0.2907, 0, 0.8502], ["Pd", "4i", 0.4245, 0, 0.2937]], "relaxed_in": "r²SCAN", "before_relaxation": {"source": "a calculated one from the Alexandria database", "space_group": "C2/m", "cell": {"a": 8.598, "b": 3.731, "c": 6.021, "beta": 97.67}, "sites": [["Ni", "2a", 0, 0, 0], ["Ni", "4i", 0.1424, 0, 0.4294], ["Pd", "4i", 0.2911, 0, 0.8497], ["Pd", "4i", 0.4268, 0, 0.2913]]}}, "notes_on_the_results": {"notes": ["The relaxed crystal is itself among the listed phases, one from Alexandria."]}, "run_times": {"relaxation_and_ground_state": ["The learned potential PET-OMat, first guess at the structure, which DFT may not use (7 atoms): 8 s on 4 vCPUs (AMD EPYC).", "r²SCAN single point, 17 runs: from 13 s (7 atoms, 96 k-points, spin-polarised) to 4.1 min (14 atoms, 288 k-points, spin-polarised, light settings) on 4 vCPUs, summing to 22 min.", "r²SCAN single point, 2 runs (28 atoms, spin-polarised): 84 s (144 k-points, light settings) and 2.9 min (270 k-points) on 16 vCPUs (AMD EPYC).", "r²SCAN relaxation, 2 runs (spin-polarised): 61 s (7 atoms, 400 k-points, 7 steps) and 95 s (14 atoms, 240 k-points, 5 steps) on 4 vCPUs.", "r²SCAN relaxation, 2 runs (spin-polarised, 7 steps): 6 s (14 atoms, 240 k-points) and 11 s (28 atoms, 120 k-points) on one H100 GPU.", "r²SCAN single point (7 atoms, 576 k-points, spin-polarised, light settings): 49 s on 16 vCPUs (AMD EPYC).", "r²SCAN single point with band energies, 2 runs (7 atoms, 960 k-points, bands at 307 k-points, spin-polarised): 2.1 to 2.2 min each on 4 vCPUs (Intel Xeon).", "Together these used 3.3 vCPU-hours and 16 s of an H100."]}}